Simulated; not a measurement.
{"formula": "MgHg2Te3", "space_group": "Cc", "property": "Seebeck coefficient against doping and temperature", "of": {"carriers": "holes"}, "method": {"name": "Boltzmann equation at a constant relaxation time, on HSE06's bands with spin–orbit coupling, as our own script fitted them to its levels and r²SCAN's", "program": "The DFT code and BoltzTraP2 26.3.1", "known_error": "In our tests on 16 doped crystals with gaps under 1 eV in r²SCAN, it missed 66 measured coefficients by 20 μV/K in the median, and nine in ten by under 70."}, "notes": ["BoltzTraP2 interpolated the bands from 343 k-points that symmetry leaves distinct, and misses further points near the edges by about 1 meV.", "Each mass is that of one parabolic band with as many holes and the same conductivity or Seebeck coefficient. Those are of the holes alone, and count the undoped crystal's own among them.", "The values without an axis are for grains of all orientations side by side. In so low a symmetry the axes are the conductivity's principal ones, which are found anew at each doping and temperature.", "While one sign of carrier conducts, the coefficient depends on how the relaxation time changes with energy, and not on its length. The second set of values has scattering in proportion to the density of states, which in doped crystals missed measurements by more, nearly always falling short, and sometimes had the wrong sign.", "The highest power factor is sought among the dopings of 10¹⁷ to 10²¹ per cm³ that give the coefficient the carriers' own sign, and leave the Fermi level within 0.5 eV of the gap.", "Doping only moves the Fermi level in the static crystal's bands, which is crude at 10²¹ per cm³. Phonon drag and polarons are left out, and whether the crystal can be so doped or so heated isn't calculated.", "The remaining notes are on the crystal's structure and ground state.", "The ground state's two gaps alone don't show whether spin–orbit coupling has inverted the bands.", "Without spin–orbit coupling, a narrow gap in r²SCAN+rVV10 of a compound of Sb, Te, Hg or Tl can be too wide as well as too narrow.", "With spin–orbit coupling a gap in r²SCAN+rVV10 is usually too narrow, unless the bands are inverted, so it needn't be nearer the real one than the gap without."], "caution": "Some of these results are doubtful; see the notes after them.", "structure": {"cell": {"a": 7.952, "b": 13.764, "c": 7.976, "beta": 109.63}, "sites": [["Mg", "4a", 0, 0.0832, 0], ["Hg", "4a", 0.0017, 0.4171, 1.0021], ["Hg", "4a", 0.0029, 0.2491, 0.504], ["Te", "4a", 0.3723, 0.0841, 0.1258], ["Te", "4a", 0.3799, 0.252, 0.6274], ["Te", "4a", 0.3798, 0.4196, 0.1303]], "relaxed_in": "r²SCAN+rVV10", "starting_structure": "a calculated one from the Open Quantum Materials Database"}, "values": {"net_doping_per_cm3": [1e+18, 1e+19, 1e+20, 1e+21], "seebeck_coefficient_microvolt_per_K": {"300 K": [464, 270, 106, 33], "600 K": [559, 363, 179, 61], "900 K": [504, 420, 231, 84]}, "seebeck_coefficient_with_scattering_by_density_of_states_microvolt_per_K": {"300 K": [405, 215, 69, 13], "600 K": [491, 303, 125, 22], "900 K": [-304, 323, 168, 34]}, "seebeck_coefficient_by_axis_microvolt_per_K": {"best conducting": {"300 K": [458, 266, 106, 35], "600 K": [560, 364, 180, 69], "900 K": [508, 422, 234, 95]}, "second": {"300 K": [465, 270, 106, 35], "600 K": [558, 362, 179, 60], "900 K": [504, 420, 232, 82]}, "third": {"300 K": [468, 274, 106, 29], "600 K": [560, 363, 178, 52], "900 K": [501, 416, 226, 73]}}, "conductivity_over_relaxation_time_1e18_per_ohm_m_s": {"300 K": [0.052, 0.51, 4.9, 38], "600 K": [0.048, 0.48, 4.6, 37], "900 K": [0.05, 0.45, 4.4, 36]}, "conductivity_over_relaxation_time_by_axis_1e18_per_ohm_m_s": {"best conducting": {"300 K": [0.054, 0.53, 5.0, 40], "600 K": [0.049, 0.49, 4.7, 40], "900 K": [0.051, 0.46, 4.5, 39]}, "second": {"300 K": [0.052, 0.52, 4.9, 38], "600 K": [0.048, 0.48, 4.6, 37], "900 K": [0.05, 0.45, 4.3, 35]}, "third": {"300 K": [0.05, 0.5, 4.9, 36], "600 K": [0.047, 0.47, 4.6, 35], "900 K": [0.049, 0.44, 4.2, 32]}}, "undoped_seebeck_coefficient_microvolt_per_K": {"600 K": -463, "900 K": -303}, "undoped_seebeck_coefficient_with_scattering_by_density_of_states_microvolt_per_K": {"600 K": -636, "900 K": -419}, "undoped_seebeck_coefficient_by_axis_microvolt_per_K": {"best conducting": {"600 K": -464, "900 K": -304}, "second": {"600 K": -463, "900 K": -301}, "third": {"600 K": -463, "900 K": -304}}, "undoped_conductivity_over_relaxation_time_1e18_per_ohm_m_s": {"600 K": 0.0018, "900 K": 0.039}, "undoped_conductivity_over_relaxation_time_by_axis_1e18_per_ohm_m_s": {"best conducting": {"600 K": 0.0019, "900 K": 0.04}, "second": {"600 K": 0.0018, "900 K": 0.039}, "third": {"600 K": 0.0018, "900 K": 0.039}}, "undoped_carriers_of_each_sign_per_cm3": {"600 K": 5400000000000000.0, "900 K": 1.3e+17}, "fermi_level_below_the_valence_band_top_eV": {"300 K": [-0.07, -0.01, 0.09, 0.37], "600 K": [-0.2, -0.08, 0.06, 0.36], "900 K": [-0.36, -0.18, 0.02, 0.34]}, "conductivity_mass_in_electron_masses": {"300 K": [0.55, 0.55, 0.57, 0.73], "600 K": [0.58, 0.59, 0.61, 0.76], "900 K": [0.63, 0.63, 0.65, 0.79]}, "seebeck_mass_in_electron_masses": {"300 K": [0.79, 0.8, 0.83, 1.1], "600 K": [0.83, 0.84, 0.86, 1.0], "900 K": [0.88, 0.88, 0.9, 0.98]}, "highest_power_factor_over_relaxation_time_1e10_W_per_m_K2_s": {"300 K": 5.6, "600 K": 16, "900 K": 29}, "doping_at_that_power_factor_per_cm3": {"300 K": 7e+19, "600 K": 2e+20, "900 K": 4e+20}, "seebeck_coefficient_at_that_power_factor_microvolt_per_K": {"300 K": 129, "600 K": 128, "900 K": 132}, "gap_of_these_bands_eV": 0.77}, "ground_state": {"method": "r²SCAN+rVV10", "program": "dft", "energy_above_hull_meV_per_atom": 13, "magnetic_order": "none"}, "notes_on_the_results": {"notes": ["The bands are r²SCAN's, corrected by a fit to HSE06's own levels at 36 k-points. Near the edges the fit misses a point that is left out of it by about 4 meV, on average.", "The bands have a gap of 0.77 eV, against a gap of 0.46 eV in r²SCAN with spin–orbit coupling. HSE06 was made self-consistent on a thin k-mesh, which can widen a narrow gap by about 0.05 eV.", "Within 0.3 eV of their top, the valence bands have maxima at Γ (one valley, shared by 2 bands).", "The undoped crystal's own electrons and holes change the coefficient by 10 μV/K or more up to 10¹⁸ per cm³ at 900 K, and the second set's often at heavier doping and lower temperature too. Those values hang on the gap, and on giving electrons and holes the same relaxation time.", "The undoped values hang on the gap, and the coefficient above all on the assumption that electrons and holes have the same relaxation time. At 600 K they hold only for a perfect crystal, since a real one's defects can outnumber so few carriers. At 300 K the gap is too wide for the sums to give them."]}, "run_times": {"this_property": ["r²SCAN single point, 2 runs (12 atoms): 11 s (3×3×3 k-mesh) and 1.9 min (96 k-points) on 4 vCPUs (AMD EPYC).", "r²SCAN single point with band energies, 2 runs (12 atoms, 63 k-points): 37 s (bands at 5 k-points) and 87 s (bands at 84 k-points) on 4 vCPUs (Intel Xeon 6975P-C).", "r²SCAN+SOC single point with band energies, 9 runs (12 atoms, 60 k-points): from 51 s (bands at 40 k-points) to 2.0 min (bands at 63 k-points) on 16 vCPUs, summing to 13 min.", "Gaussian-process model of a hybrid's correction to the bands, 3 runs: 2 s each on 4 vCPUs (AMD EPYC), summing to 6 s.", "HSE06+SOC single point with band energies, 4 runs (12 atoms, 12 k-points, light settings): from 2.7 min (bands at 6 k-points) to 5.0 min (bands at 9 k-points) on 32 vCPUs, summing to 15 min.", "BoltzTraP2, band interpolation and Boltzmann transport (12 atoms, 12 bands, 343 irreducible k-points): 13 s on 4 vCPUs (AMD EPYC).", "BoltzTraP2, band interpolation and search for valleys (12 atoms, 12 bands, 343 irreducible k-points): 10 s on 4 vCPUs (AMD EPYC).", "Together these used 12 vCPU-hours."]}}